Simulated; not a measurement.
{"formula": "Y2Pt2Cu", "space_group": "Immm", "property": "relaxed structure and formation energy", "method": {"name": "r²SCAN", "program": "our DFT code", "known_error": "On alloys and other crystals with few anions or none in our tests, it missed measured formation enthalpies by 0.05 eV per atom and volumes by 1.5% on average. Its competing phases and elements may have used any of our builds. Put on one zero, their energies agreed within 0.13 meV per atom in nine of ten, but about one magnetic run in fifty ended in another state."}, "notes": ["A learned potential took the relaxation's first steps, and DFT finished it. No distortion of lower symmetry was looked for, except any that an order of spins or orbitals brings, so the crystal may be unstable against one.", "The values with spin–orbit coupling rest on a further run, with no atom moved. All the others leave it out. In our tests on six compounds, our DFT code and VASP differed by 0.01 eV per atom on average in the coupling's effect on the formation energy.", "The hull is built from a list of measured and predicted phases of these elements, in the same method. Most of those were relaxed by a learned potential and then loosely by DFT, which in a few left the potential's cell as it was.", "In our tests the cohesive energies of 22 transition metals missed by 0.4 eV per atom on average, and a compound carries its elements' errors in proportion.", "The states at the Fermi level are averaged over about 0.1 eV.", "The formation energy is relative to hcp Y (ferromagnetic in r²SCAN, unlike the real metal; the moments lower that metal by about 40 meV per Y atom), fcc Pt and fcc Cu.", "Our list of phases has no other structure of this formula, so none was compared."], "values": {"formation_energy_eV_per_atom": -1.02, "energy_above_hull_meV_per_atom": 61, "cohesive_energy_eV_per_atom": 5.72, "band_gap_eV": 0.0, "states_at_fermi_level_per_eV_per_atom": 0.45, "unenhanced_sommerfeld_coefficient_mJ_per_K2_per_mol_of_atoms": 1.07, "density_g_per_cm3": 10.45, "volume_Å3_per_atom": 20.08, "magnetic_order": "none", "formation_energy_with_spin_orbit_eV_per_atom": -1.007, "band_gap_with_spin_orbit_eV": 0.0, "states_at_fermi_level_with_spin_orbit_per_eV_per_atom": 0.45, "dimensions_of_bonding": 3, "is_polar": false, "nearest_neighbours_Å": {"Pt–Cu": 2.6, "Y–Pt": 2.89}, "neighbours": {"Y": "6 Pt (2 at 2.89 and 4 at 3.02 Å), 4 Cu (2 at 3.27 and 2 at 3.29 Å) and 5 Y (1 at 3.29 and 4 at 3.66 Å)", "Pt": "2 Cu at 2.60 Å, 2 Pt at 2.74 and 2.96 Å and 6 Y (2 at 2.89 and 4 at 3.02 Å)", "Cu": "4 Pt at 2.60 Å and 8 Y (4 at 3.27 and 4 at 3.29 Å) [icosahedron]"}, "lowest_mixture_of_other_formulas": [{"formula": "YPt", "space_group": "Pnma", "share_of_atoms": 0.8, "formation_energy_eV_per_atom": -1.351, "structure_is_from": "the Materials Project"}, {"formula": "Cu", "share_of_atoms": 0.2}], "energy_above_that_mixture_meV_per_atom": 61}, "structure": {"cell": {"a": 4.268, "b": 5.699, "c": 8.254}, "sites": [["Y", "4i", 0, 0, 0.3008], ["Pt", "4g", 0, 0.2595, 0], ["Cu", "2b", 0, 0.5, 0.5]], "relaxed_in": "r²SCAN", "before_relaxation": {"source": "a calculated one from the Alexandria database", "space_group": "Immm", "cell": {"a": 4.304, "b": 5.72, "c": 8.335}, "sites": [["Y", "4i", 0, 0, 0.2999], ["Pt", "4g", 0, 0.2611, 0], ["Cu", "2b", 0, 0.5, 0.5]]}}, "notes_on_the_results": {"notes": ["No lower state came from starting with parallel or opposed spins."]}, "run_times": {"relaxation_and_ground_state": ["The learned potential PET-MAD, first guess at the structure, which DFT may not use (5 atoms): 13 s on 4 vCPUs (AMD EPYC).", "Our DFT code, r²SCAN single point, 9 runs: from 6 s (5 atoms, 360 k-points, light settings) to 30 s (10 atoms, 180 k-points, spin-polarised, light settings) on 4 vCPUs, summing to 2.3 min.", "Our DFT code, r²SCAN single point, 2 runs (10 atoms, 180 k-points, spin-polarised, light settings): 9 to 13 s each on 16 vCPUs (AMD EPYC).", "Our DFT code, r²SCAN relaxation (5 atoms, 576 k-points, 4 steps): 11 s on 16 vCPUs (AMD EPYC).", "Our DFT code, r²SCAN single point with band energies (5 atoms, 576 k-points, bands at 348 k-points): 17 s on 4 vCPUs (AMD EPYC).", "Our DFT code, r²SCAN single point with density of states (5 atoms, 256 k-points, 2,048-point k-mesh for the density of states): 22 s on 4 vCPUs (Intel Xeon).", "Our DFT code, r²SCAN+SOC single point with density of states (5 atoms, 256 k-points, 2,048-point k-mesh for the density of states): 17 s on 16 vCPUs (AMD EPYC).", "Together these used 26 vCPU-minutes."]}}